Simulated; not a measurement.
{"series": "On LaF₃(0001), BCl₃ hands one Cl after another to one La atom", "what_changes": "the number that the atom has already", "about": "These values are gathered from the members' own records, and the series may have further members that aren't given here. A pair of members is compared in the methods that have both. The methods disagree on it if two put it in opposite orders, each by more than any stated margin, and it's otherwise too close to tell if one is within that margin. Signs are counted likewise. A percentage is null where the mean size is within the margin. Agreement between methods doesn't show that they're right.", "quantities": [{"quantity": "the barrier from the lowest earlier minimum on the surface to the saddle, in eV", "methods_and_checks": ["A model of a step in thermal atomic layer etching. Materials and reagents are varied systematically, so this pair needn't be a known or workable etch. A star marks what is bound to the surface. Each gas is the one written molecule, though some would condense or form dimers, as those of Al and Ga do strongly. Plane-wave PAW DFT on slabs in the DFT code, with no zero-point terms. A learned potential proposed the structures, r²SCAN+rVV10 converged them, and any other method is a single point on those. This sort missed our check against the temperatures at which chlorosilanes begin to exchange Cl for F on fluoride powders, which tests only an order. Over 14 cases, the path's highest point over the free reagent in r²SCAN+rVV10 put 16 of 22 like pairs (73%) in the measured order, where the mark was 75% and chance gives 50%. No other reagent or sort of surface was tested. Si(CH₃)₄, which doesn't react, lay above SiCl₄ on 5 of the 5 fluorides that have both values, where the mark was 5 of 6. No single step's measured barrier was found. RPBE has no dispersion term, so can put a state that dispersion binds, as it does a large adsorbed molecule, far too high. The methods' agreement is therefore also counted without it. A search with twice the effort and another seed led DFT to a highest saddle or a product over 0.1 eV lower in 8 of 28 repeated cases (by up to 1.19 eV), and to another sort of outcome in 3. On bare oxides alone, it found a lower one in 4 of 7. "], "members": [{"member": "0", "note": "F* + BCl₃ → Cl* + BFCl₂. B goes to a bridging F of the same La atom. The B–F bond forms before the path's start. Any barrier on the way into that adduct is unknown. In r²SCAN+rVV10 this path's own products lie 0.2 eV above the saddle.", "r²SCAN+rVV10": 0.39, "HSE06-D3(BJ)": 0.43, "rev-vdW-DF2": 0.4, "RPBE": 0.34, "ωB97M-V": 0.45}, {"member": "1", "note": "F* + BCl₃ → Cl* + BFCl₂. B goes to a bridging F of the same La atom. The B–F bond forms before the path's start. Any barrier on the way into that adduct is unknown. In r²SCAN+rVV10 this path's own products lie 0.1 eV above the saddle. Its own record lists a doubt. Its saddle is very loose, or another motion's.", "r²SCAN+rVV10": 0.41, "HSE06-D3(BJ)": 0.42, "rev-vdW-DF2": 0.38, "RPBE": 0.25, "ωB97M-V": 0.44}, {"member": "2", "note": "F* + BCl₃ → Cl* + BFCl₂. B goes to a bridging F of the same La atom. The B–F bond forms before the path's start. Any barrier on the way into that adduct is unknown. In r²SCAN+rVV10 this path's own products lie 0.2 eV above the saddle. The forms with several ligands are from one search alone. Its own record lists a doubt. Its saddle is very loose, or another motion's.", "r²SCAN+rVV10": 0.28, "HSE06-D3(BJ)": 0.26, "rev-vdW-DF2": 0.26, "RPBE": 0.17, "ωB97M-V": 0.31}], "agreement": {"margin": 0.03, "all methods but RPBE": {"on_each_member's_sign": {"agree": 3, "disagree": 0}, "on_each_pair's_order": {"agree": 2, "disagree": 0, "too_close_to_tell": 1}}, "all methods": {"on_each_member's_sign": {"agree": 3, "disagree": 0}, "on_each_pair's_order": {"agree": 2, "disagree": 0, "too_close_to_tell": 1}}, "HSE06-D3(BJ) against r²SCAN+rVV10": {"on_each_member's_sign": {"agree": 3, "disagree": 0}, "on_each_pair's_order": {"agree": 2, "disagree": 0, "too_close_to_tell": 1}, "mean_difference": 0.01, "mean_absolute_difference_as_percent_of_the_mean_size": 6.5, "mean_absolute_difference_in_changes_between_members_as_percent_of_their_mean_size": 46.2}, "rev-vdW-DF2 against r²SCAN+rVV10": {"on_each_member's_sign": {"agree": 3, "disagree": 0}, "on_each_pair's_order": {"agree": 2, "disagree": 0, "too_close_to_tell": 1}, "mean_difference": -0.0133, "mean_absolute_difference_as_percent_of_the_mean_size": 5.6, "mean_absolute_difference_in_changes_between_members_as_percent_of_their_mean_size": 30.8}, "ωB97M-V against r²SCAN+rVV10": {"on_each_member's_sign": {"agree": 3, "disagree": 0}, "on_each_pair's_order": {"agree": 2, "disagree": 0, "too_close_to_tell": 1}, "mean_difference": 0.04, "mean_absolute_difference_as_percent_of_the_mean_size": 11.1, "mean_absolute_difference_in_changes_between_members_as_percent_of_their_mean_size": 23.1}, "RPBE against r²SCAN+rVV10": {"on_each_member's_sign": {"agree": 3, "disagree": 0}, "on_each_pair's_order": {"agree": 2, "disagree": 0, "too_close_to_tell": 1}, "mean_difference": -0.107, "mean_absolute_difference_as_percent_of_the_mean_size": 29.6, "mean_absolute_difference_in_changes_between_members_as_percent_of_their_mean_size": 84.6}}}, {"quantity": "the largest rise on the whole way from the reactants to the products, any desorption included, in eV", "methods_and_checks": ["A model of a step in thermal atomic layer etching. Materials and reagents are varied systematically, so this pair needn't be a known or workable etch. A star marks what is bound to the surface. Each gas is the one written molecule, though some would condense or form dimers, as those of Al and Ga do strongly. Plane-wave PAW DFT on slabs in the DFT code, with no zero-point terms. A learned potential proposed the structures, r²SCAN+rVV10 converged them, and any other method is a single point on those. This sort missed our check against the temperatures at which chlorosilanes begin to exchange Cl for F on fluoride powders, which tests only an order. Over 14 cases, the path's highest point over the free reagent in r²SCAN+rVV10 put 16 of 22 like pairs (73%) in the measured order, where the mark was 75% and chance gives 50%. No other reagent or sort of surface was tested. Si(CH₃)₄, which doesn't react, lay above SiCl₄ on 5 of the 5 fluorides that have both values, where the mark was 5 of 6. No single step's measured barrier was found. RPBE has no dispersion term, so can put a state that dispersion binds, as it does a large adsorbed molecule, far too high. The methods' agreement is therefore also counted without it. A search with twice the effort and another seed led DFT to a highest saddle or a product over 0.1 eV lower in 8 of 28 repeated cases (by up to 1.19 eV), and to another sort of outcome in 3. On bare oxides alone, it found a lower one in 4 of 7. "], "members": [{"member": "0", "note": "F* + BCl₃ → Cl* + BFCl₂. B goes to a bridging F of the same La atom. The B–F bond forms before the path's start. Any barrier on the way into that adduct is unknown. In r²SCAN+rVV10 this path's own products lie 0.2 eV above the saddle. In r²SCAN+rVV10 it is the leaving molecule's desorption (with any later settling of the surface), after the exchange, from the most strongly bound state that a separate search found, into which no path was calculated. Along the path alone it's 0.56 eV.", "r²SCAN+rVV10": 1.36, "HSE06-D3(BJ)": 1.39, "rev-vdW-DF2": 1.1, "RPBE": 0.34, "ωB97M-V": 1.38}, {"member": "1", "note": "F* + BCl₃ → Cl* + BFCl₂. B goes to a bridging F of the same La atom. The B–F bond forms before the path's start. Any barrier on the way into that adduct is unknown. In r²SCAN+rVV10 this path's own products lie 0.1 eV above the saddle. In r²SCAN+rVV10 it is the leaving molecule's desorption (with any later settling of the surface), after the exchange, from the most strongly bound state that a separate search found, into which no path was calculated. Along the path alone it's 0.53 eV. Its own record lists a doubt.", "r²SCAN+rVV10": 1.27, "HSE06-D3(BJ)": 1.31, "rev-vdW-DF2": 1.02, "RPBE": 0.25, "ωB97M-V": 1.3}, {"member": "2", "note": "F* + BCl₃ → Cl* + BFCl₂. B goes to a bridging F of the same La atom. The B–F bond forms before the path's start. Any barrier on the way into that adduct is unknown. In r²SCAN+rVV10 this path's own products lie 0.2 eV above the saddle. The forms with several ligands are from one search alone. In r²SCAN+rVV10 it is the leaving molecule's desorption (with any later settling of the surface), after the exchange, from the most strongly bound state that a separate search found, into which no path was calculated. Along the path alone it's 0.51 eV. Its own record lists a doubt.", "r²SCAN+rVV10": 1.22, "HSE06-D3(BJ)": 1.25, "rev-vdW-DF2": 0.97, "RPBE": 0.17, "ωB97M-V": 1.25}], "agreement": {"margin": 0.03, "all methods but RPBE": {"on_each_member's_sign": {"agree": 3, "disagree": 0}, "on_each_pair's_order": {"agree": 3, "disagree": 0}}, "all methods": {"on_each_member's_sign": {"agree": 3, "disagree": 0}, "on_each_pair's_order": {"agree": 3, "disagree": 0}}, "HSE06-D3(BJ) against r²SCAN+rVV10": {"on_each_member's_sign": {"agree": 3, "disagree": 0}, "on_each_pair's_order": {"agree": 3, "disagree": 0}, "mean_difference": 0.0333, "mean_absolute_difference_as_percent_of_the_mean_size": 2.6, "mean_absolute_difference_in_changes_between_members_as_percent_of_their_mean_size": 7.1}, "rev-vdW-DF2 against r²SCAN+rVV10": {"on_each_member's_sign": {"agree": 3, "disagree": 0}, "on_each_pair's_order": {"agree": 3, "disagree": 0}, "mean_difference": -0.253, "mean_absolute_difference_as_percent_of_the_mean_size": 19.7, "mean_absolute_difference_in_changes_between_members_as_percent_of_their_mean_size": 7.1}, "ωB97M-V against r²SCAN+rVV10": {"on_each_member's_sign": {"agree": 3, "disagree": 0}, "on_each_pair's_order": {"agree": 3, "disagree": 0}, "mean_difference": 0.0267, "mean_absolute_difference_as_percent_of_the_mean_size": 2.1, "mean_absolute_difference_in_changes_between_members_as_percent_of_their_mean_size": 7.1}, "RPBE against r²SCAN+rVV10": {"on_each_member's_sign": {"agree": 3, "disagree": 0}, "on_each_pair's_order": {"agree": 3, "disagree": 0}, "mean_difference": -1.03, "mean_absolute_difference_as_percent_of_the_mean_size": 80.3, "mean_absolute_difference_in_changes_between_members_as_percent_of_their_mean_size": 21.4}}}, {"quantity": "the saddle's energy from the gas, in eV", "methods_and_checks": ["A model of a step in thermal atomic layer etching. Materials and reagents are varied systematically, so this pair needn't be a known or workable etch. A star marks what is bound to the surface. Each gas is the one written molecule, though some would condense or form dimers, as those of Al and Ga do strongly. Plane-wave PAW DFT on slabs in the DFT code, with no zero-point terms. A learned potential proposed the structures, r²SCAN+rVV10 converged them, and any other method is a single point on those. This sort missed our check against the temperatures at which chlorosilanes begin to exchange Cl for F on fluoride powders, which tests only an order. Over 14 cases, the path's highest point over the free reagent in r²SCAN+rVV10 put 16 of 22 like pairs (73%) in the measured order, where the mark was 75% and chance gives 50%. No other reagent or sort of surface was tested. Si(CH₃)₄, which doesn't react, lay above SiCl₄ on 5 of the 5 fluorides that have both values, where the mark was 5 of 6. No single step's measured barrier was found. RPBE has no dispersion term, so can put a state that dispersion binds, as it does a large adsorbed molecule, far too high. The methods' agreement is therefore also counted without it. A search with twice the effort and another seed led DFT to a highest saddle or a product over 0.1 eV lower in 8 of 28 repeated cases (by up to 1.19 eV), and to another sort of outcome in 3. On bare oxides alone, it found a lower one in 4 of 7. "], "members": [{"member": "0", "note": "F* + BCl₃ → Cl* + BFCl₂. B goes to a bridging F of the same La atom. The B–F bond forms before the path's start. Any barrier on the way into that adduct is unknown. In r²SCAN+rVV10 this path's own products lie 0.2 eV above the saddle.", "r²SCAN+rVV10": -0.93, "HSE06-D3(BJ)": -0.99, "rev-vdW-DF2": -0.66, "RPBE": 0.23, "ωB97M-V": -0.96}, {"member": "1", "note": "F* + BCl₃ → Cl* + BFCl₂. B goes to a bridging F of the same La atom. The B–F bond forms before the path's start. Any barrier on the way into that adduct is unknown. In r²SCAN+rVV10 this path's own products lie 0.1 eV above the saddle. Its own record lists a doubt. Its saddle is very loose, or another motion's.", "r²SCAN+rVV10": -0.86, "HSE06-D3(BJ)": -0.97, "rev-vdW-DF2": -0.65, "RPBE": 0.2, "ωB97M-V": -0.9}, {"member": "2", "note": "F* + BCl₃ → Cl* + BFCl₂. B goes to a bridging F of the same La atom. The B–F bond forms before the path's start. Any barrier on the way into that adduct is unknown. In r²SCAN+rVV10 this path's own products lie 0.2 eV above the saddle. The forms with several ligands are from one search alone. Its own record lists a doubt. Its saddle is very loose, or another motion's.", "r²SCAN+rVV10": -0.95, "HSE06-D3(BJ)": -1.08, "rev-vdW-DF2": -0.75, "RPBE": 0.14, "ωB97M-V": -1.02}], "agreement": {"margin": 0.03, "all methods but RPBE": {"on_each_member's_sign": {"agree": 3, "disagree": 0}, "on_each_pair's_order": {"agree": 1, "disagree": 0, "too_close_to_tell": 2}}, "all methods": {"on_each_member's_sign": {"agree": 0, "disagree": 3}, "on_each_pair's_order": {"agree": 1, "disagree": 0, "too_close_to_tell": 2}}, "HSE06-D3(BJ) against r²SCAN+rVV10": {"on_each_member's_sign": {"agree": 3, "disagree": 0}, "on_each_pair's_order": {"agree": 1, "disagree": 0, "too_close_to_tell": 2}, "mean_difference": -0.1, "mean_absolute_difference_as_percent_of_the_mean_size": 10.9, "mean_absolute_difference_in_changes_between_members_as_percent_of_their_mean_size": 77.8}, "rev-vdW-DF2 against r²SCAN+rVV10": {"on_each_member's_sign": {"agree": 3, "disagree": 0}, "on_each_pair's_order": {"agree": 1, "disagree": 0, "too_close_to_tell": 2}, "mean_difference": 0.227, "mean_absolute_difference_as_percent_of_the_mean_size": 24.8, "mean_absolute_difference_in_changes_between_members_as_percent_of_their_mean_size": 77.8}, "ωB97M-V against r²SCAN+rVV10": {"on_each_member's_sign": {"agree": 3, "disagree": 0}, "on_each_pair's_order": {"agree": 2, "disagree": 0, "too_close_to_tell": 1}, "mean_difference": -0.0467, "mean_absolute_difference_as_percent_of_the_mean_size": 5.1, "mean_absolute_difference_in_changes_between_members_as_percent_of_their_mean_size": 44.4}, "RPBE against r²SCAN+rVV10": {"on_each_member's_sign": {"agree": 0, "disagree": 3}, "on_each_pair's_order": {"agree": 1, "disagree": 0, "too_close_to_tell": 2}, "mean_difference": 1.1, "mean_absolute_difference_as_percent_of_the_mean_size": 120.8, "mean_absolute_difference_in_changes_between_members_as_percent_of_their_mean_size": 111.1}}}, {"quantity": "the adsorption energy, in eV", "methods_and_checks": ["A model of a step in thermal atomic layer etching. Materials and reagents are varied systematically, so this pair needn't be a known or workable etch. A star marks what is bound to the surface. Each gas is the one written molecule, though some would condense or form dimers, as those of Al and Ga do strongly. Plane-wave PAW DFT on slabs in the DFT code, with no zero-point terms. A learned potential proposed the structures, r²SCAN+rVV10 converged them, and any other method is a single point on those. This sort missed our check against the temperatures at which chlorosilanes begin to exchange Cl for F on fluoride powders, which tests only an order. Over 14 cases, the path's highest point over the free reagent in r²SCAN+rVV10 put 16 of 22 like pairs (73%) in the measured order, where the mark was 75% and chance gives 50%. No other reagent or sort of surface was tested. Si(CH₃)₄, which doesn't react, lay above SiCl₄ on 5 of the 5 fluorides that have both values, where the mark was 5 of 6. No single step's measured barrier was found. RPBE has no dispersion term, so can put a state that dispersion binds, as it does a large adsorbed molecule, far too high. The methods' agreement is therefore also counted without it. A search with twice the effort and another seed led DFT to a highest saddle or a product over 0.1 eV lower in 8 of 28 repeated cases (by up to 1.19 eV), and to another sort of outcome in 3. On bare oxides alone, it found a lower one in 4 of 7. "], "members": [{"member": "0", "note": "F* + BCl₃ → Cl* + BFCl₂. The gas is bound as an adduct, by its B to the surface's F.", "r²SCAN+rVV10": -1.32, "HSE06-D3(BJ)": -1.42, "rev-vdW-DF2": -1.07, "RPBE": -0.11, "ωB97M-V": -1.4}, {"member": "1", "note": "F* + BCl₃ → Cl* + BFCl₂. The gas is bound as an adduct, by its B to the surface's F. Its own record lists a doubt.", "r²SCAN+rVV10": -1.27, "HSE06-D3(BJ)": -1.39, "rev-vdW-DF2": -1.03, "RPBE": -0.05, "ωB97M-V": -1.34}, {"member": "2", "note": "F* + BCl₃ → Cl* + BFCl₂. The gas is bound as an adduct, by its B to the surface's F. The forms with several ligands are from one search alone. Its own record lists a doubt.", "r²SCAN+rVV10": -1.23, "HSE06-D3(BJ)": -1.35, "rev-vdW-DF2": -1.0, "RPBE": -0.04, "ωB97M-V": -1.32}], "agreement": {"margin": 0.03, "all methods but RPBE": {"on_each_member's_sign": {"agree": 3, "disagree": 0}, "on_each_pair's_order": {"agree": 1, "disagree": 0, "too_close_to_tell": 2}}, "all methods": {"on_each_member's_sign": {"agree": 3, "disagree": 0}, "on_each_pair's_order": {"agree": 1, "disagree": 0, "too_close_to_tell": 2}}, "HSE06-D3(BJ) against r²SCAN+rVV10": {"on_each_member's_sign": {"agree": 3, "disagree": 0}, "on_each_pair's_order": {"agree": 2, "disagree": 0, "too_close_to_tell": 1}, "mean_difference": -0.113, "mean_absolute_difference_as_percent_of_the_mean_size": 8.9, "mean_absolute_difference_in_changes_between_members_as_percent_of_their_mean_size": 22.2}, "rev-vdW-DF2 against r²SCAN+rVV10": {"on_each_member's_sign": {"agree": 3, "disagree": 0}, "on_each_pair's_order": {"agree": 2, "disagree": 0, "too_close_to_tell": 1}, "mean_difference": 0.24, "mean_absolute_difference_as_percent_of_the_mean_size": 18.8, "mean_absolute_difference_in_changes_between_members_as_percent_of_their_mean_size": 22.2}, "ωB97M-V against r²SCAN+rVV10": {"on_each_member's_sign": {"agree": 3, "disagree": 0}, "on_each_pair's_order": {"agree": 2, "disagree": 0, "too_close_to_tell": 1}, "mean_difference": -0.08, "mean_absolute_difference_as_percent_of_the_mean_size": 6.3, "mean_absolute_difference_in_changes_between_members_as_percent_of_their_mean_size": 22.2}, "RPBE against r²SCAN+rVV10": {"on_each_member's_sign": {"agree": 3, "disagree": 0}, "on_each_pair's_order": {"agree": 2, "disagree": 0, "too_close_to_tell": 1}, "mean_difference": 1.21, "mean_absolute_difference_as_percent_of_the_mean_size": 94.8, "mean_absolute_difference_in_changes_between_members_as_percent_of_their_mean_size": 33.3}}}, {"quantity": "the reaction energy, in eV", "methods_and_checks": ["A model of a step in thermal atomic layer etching. Materials and reagents are varied systematically, so this pair needn't be a known or workable etch. A star marks what is bound to the surface. Each gas is the one written molecule, though some would condense or form dimers, as those of Al and Ga do strongly. Plane-wave PAW DFT on slabs in the DFT code, with no zero-point terms. A learned potential proposed the structures, r²SCAN+rVV10 converged them, and any other method is a single point on those. This sort missed our check against the temperatures at which chlorosilanes begin to exchange Cl for F on fluoride powders, which tests only an order. Over 14 cases, the path's highest point over the free reagent in r²SCAN+rVV10 put 16 of 22 like pairs (73%) in the measured order, where the mark was 75% and chance gives 50%. No other reagent or sort of surface was tested. Si(CH₃)₄, which doesn't react, lay above SiCl₄ on 5 of the 5 fluorides that have both values, where the mark was 5 of 6. No single step's measured barrier was found. RPBE has no dispersion term, so can put a state that dispersion binds, as it does a large adsorbed molecule, far too high. The methods' agreement is therefore also counted without it. A search with twice the effort and another seed led DFT to a highest saddle or a product over 0.1 eV lower in 8 of 28 repeated cases (by up to 1.19 eV), and to another sort of outcome in 3. On bare oxides alone, it found a lower one in 4 of 7. "], "members": [{"member": "0", "note": "F* + BCl₃ → Cl* + BFCl₂.", "r²SCAN+rVV10": -0.76, "HSE06-D3(BJ)": -0.84, "rev-vdW-DF2": -0.66, "RPBE": -0.48, "ωB97M-V": -0.83}, {"member": "1", "note": "F* + BCl₃ → Cl* + BFCl₂. Its own record lists a doubt.", "r²SCAN+rVV10": -0.74, "HSE06-D3(BJ)": -0.82, "rev-vdW-DF2": -0.63, "RPBE": -0.43, "ωB97M-V": -0.78}, {"member": "2", "note": "F* + BCl₃ → Cl* + BFCl₂. The forms with several ligands are from one search alone. Its own record lists a doubt.", "r²SCAN+rVV10": -0.72, "HSE06-D3(BJ)": -0.81, "rev-vdW-DF2": -0.62, "RPBE": -0.43, "ωB97M-V": -0.79}], "agreement": {"margin": 0.03, "all methods but RPBE": {"on_each_member's_sign": {"agree": 3, "disagree": 0}, "on_each_pair's_order": {"agree": 0, "disagree": 0, "too_close_to_tell": 3}}, "all methods": {"on_each_member's_sign": {"agree": 3, "disagree": 0}, "on_each_pair's_order": {"agree": 0, "disagree": 0, "too_close_to_tell": 3}}, "HSE06-D3(BJ) against r²SCAN+rVV10": {"on_each_member's_sign": {"agree": 3, "disagree": 0}, "on_each_pair's_order": {"agree": 0, "disagree": 0, "too_close_to_tell": 3}, "mean_difference": -0.0833, "mean_absolute_difference_as_percent_of_the_mean_size": 11.3, "mean_absolute_difference_in_changes_between_members_as_percent_of_their_mean_size": null}, "rev-vdW-DF2 against r²SCAN+rVV10": {"on_each_member's_sign": {"agree": 3, "disagree": 0}, "on_each_pair's_order": {"agree": 1, "disagree": 0, "too_close_to_tell": 2}, "mean_difference": 0.103, "mean_absolute_difference_as_percent_of_the_mean_size": 14.0, "mean_absolute_difference_in_changes_between_members_as_percent_of_their_mean_size": null}, "ωB97M-V against r²SCAN+rVV10": {"on_each_member's_sign": {"agree": 3, "disagree": 0}, "on_each_pair's_order": {"agree": 1, "disagree": 0, "too_close_to_tell": 2}, "mean_difference": -0.06, "mean_absolute_difference_as_percent_of_the_mean_size": 8.1, "mean_absolute_difference_in_changes_between_members_as_percent_of_their_mean_size": null}, "RPBE against r²SCAN+rVV10": {"on_each_member's_sign": {"agree": 3, "disagree": 0}, "on_each_pair's_order": {"agree": 1, "disagree": 0, "too_close_to_tell": 2}, "mean_difference": 0.293, "mean_absolute_difference_as_percent_of_the_mean_size": 39.6, "mean_absolute_difference_in_changes_between_members_as_percent_of_their_mean_size": null}}}]}